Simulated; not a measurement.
{"formula": "CoNi3Pd", "space_group": "P2_1/m", "property": "relaxed structure and formation energy", "method": {"name": "r²SCAN", "program": "dft", "known_error": "On magnetic metals in our tests, it missed measured formation enthalpies by 0.08 eV per atom and volumes by 2% on average. Its competing phases and elements may have used any of our builds. Put on one zero, their energies agreed within 0.13 meV per atom in nine of ten, but about one magnetic run in fifty ended in another state."}, "notes": ["A learned potential took the relaxation's first steps, and DFT finished it. No distortion of lower symmetry was looked for, except any that an order of spins or orbitals brings, so the crystal may be unstable against one.", "The hull is built from a list of measured and predicted phases of these elements, in the same method. Most of those were relaxed by a learned potential and then loosely by DFT, which in a few left the potential's cell as it was.", "In our tests the cohesive energies of 22 transition metals missed by 0.4 eV per atom on average, and a compound carries its elements' errors in proportion.", "The states at the Fermi level are averaged over about 0.1 eV.", "A label such as Ni1 counts that element's sites, in the structure's order.", "The formation energy is relative to ferromagnetic fcc Co (lower in r²SCAN than its usual form), ferromagnetic fcc Ni and fcc Pd (ferromagnetic in r²SCAN, unlike the real metal; the moments lower that metal by about 10 meV per Pd atom).", "Our list of phases has no other structure of this formula, so none was compared.", "r²SCAN puts the magnetic metals Cr, Fe and Co too low in energy beside many of their compounds, so one that has been made can seem unstable, most of all where that element is among its competing phases. In our tests, the formation energies of CoSb, Co₂P, Zr₂Co, HfCo₂, FeGe, FeSi and Cr₃Si lay about 0.1 to 0.2 eV per atom above measured ones, but those of Pt's alloys with Cr or Fe (CrPt₃, FePt, FePt₃ and Fe₃Pt) lay about as far below.", "r²SCAN can give a metal moments that are too large, or that the real one lacks, and can choose the wrong order."], "values": {"formation_energy_eV_per_atom": 0.071, "energy_above_hull_meV_per_atom": 88, "cohesive_energy_eV_per_atom": 4.49, "band_gap_eV": 0.0, "states_at_fermi_level_per_eV_per_atom": 1.19, "unenhanced_sommerfeld_coefficient_mJ_per_K2_per_mol_of_atoms": 2.81, "density_g_per_cm3": 9.77, "volume_Å3_per_atom": 11.6, "magnetic_order": "ferromagnetic", "kind_of_order_is_decided_in_this_method": true, "net_moment_μB_per_formula_unit": 4.47, "dimensions_of_bonding": 3, "is_polar": false, "nearest_neighbours_Å": {"Ni–Ni": 2.38, "Co–Ni": 2.4, "Pd–Pd": 2.55}, "neighbours": {"Co": "6 Ni at 2.40 to 2.52 Å, 4 Co (2 at 2.47 and 2 at 2.55 Å) and 2 Pd at 2.66 Å [cuboctahedron]", "Ni1": "8 Ni at 2.38 to 2.55 Å, 1 Co at 2.40 Å and 2 Pd at 2.60 Å", "Ni2": "7 Ni (3 at 2.40, 2 at 2.55 and 2 at 2.60 Å), 3 Co (1 at 2.45 and 2 at 2.48 Å) and 2 Pd at 2.64 Å [anticuboctahedron]", "Ni3": "7 Ni at 2.38 to 2.67 Å, 2 Co at 2.52 Å and 3 Pd (1 at 2.61 and 2 at 2.71 Å) [anticuboctahedron]", "Pd": "4 Pd (2 at 2.55 and 2 at 2.82 Å), 7 Ni at 2.60 to 2.71 Å and 2 Co at 2.66 Å"}, "lowest_mixture_of_other_formulas": [{"formula": "CoNi8", "space_group": "I4/mmm", "share_of_atoms": 0.429, "formation_energy_eV_per_atom": -0.007, "structure_is_from": "Alexandria"}, {"formula": "CoNi", "space_group": "Pmma", "share_of_atoms": 0.305, "formation_energy_eV_per_atom": -0.024, "structure_is_from": "our own calculations"}, {"formula": "NiPd3", "space_group": "P4/mmm", "share_of_atoms": 0.267, "formation_energy_eV_per_atom": -0.023, "structure_is_by_analogy": true}], "energy_above_that_mixture_meV_per_atom": 88}, "structure": {"cell": {"a": 6.304, "b": 2.547, "c": 7.591, "beta": 107.86}, "sites": [["Co", "2e", 0.0942, 0.25, 0.1415], ["Ni", "2e", 0.4936, 0.25, 0.2506], ["Ni", "2e", 0.6857, 0.25, 0.0221], ["Ni", "2e", 0.6933, 0.25, 0.5724], ["Pd", "2e", 0.1283, 0.25, 0.6635]], "relaxed_in": "r²SCAN", "before_relaxation": {"source": "a calculated one from the Alexandria database", "space_group": "P2_1/m", "cell": {"a": 6.36, "b": 2.566, "c": 7.691, "beta": 107.71}, "sites": [["Co", "2e", 0.0961, 0.25, 0.1413], ["Ni", "2e", 0.4951, 0.25, 0.2502], ["Ni", "2e", 0.6879, 0.25, 0.0229], ["Ni", "2e", 0.6913, 0.25, 0.5714], ["Pd", "2e", 0.1247, 0.25, 0.6632]]}}, "run_times": {"relaxation_and_ground_state": ["The learned potential PET-OMat, first guess at the structure, which DFT may not use (10 atoms): 9 s on 4 vCPUs (Intel Xeon).", "r²SCAN single point, 2 runs (10 atoms): 29 s (72 k-points, spin-polarised) and 43 s (384 k-points, light settings) on 4 vCPUs (Intel Xeon).", "r²SCAN single point, 42 runs (spin-polarised): from 8 s (10 atoms, 384 k-points, light settings) to 1.8 min (20 atoms, 192 k-points, light settings) on 16 vCPUs, summing to 22 min.", "r²SCAN relaxation, 5 runs (spin-polarised): from 39 s (10 atoms, 320 k-points, 5 steps) to 1.7 min (10 atoms, 320 k-points, 6 steps) on 16 vCPUs (Intel Xeon), summing to 5.8 min.", "r²SCAN single point with band energies, 2 runs (10 atoms, 816 k-points, bands at 246 k-points, spin-polarised): 57 to 67 s each on 16 vCPUs (Intel Xeon).", "Together these used 8.1 vCPU-hours."]}}